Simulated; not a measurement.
{"material": "amorphous Al₇₃Si₁₄Y₁₃ oxide", "family": "silicate glasses and oxynitrides", "design": {"base": "Al", "second": "Y", "second_percent": 13, "third": "Si", "third_percent": 14, "fourth": null, "fourth_percent": 0, "nitrogen": 0}, "nominal_atomic_percent": {"Al": 28.4, "O": 61.09, "Si": 5.45, "Y": 5.06}, "method": "One cell of this glass, which learned potentials quenched from the melt and DFT then relaxed. One cell's values scatter about the glass's. Springs kept the hot anions from pairing. So fast a quench leaves more disorder than a real glass has, and the composition may really crystallise or unmix. VASP then calculated the cells in r²SCAN+rVV10 at one k-point, without spin. A cell counts as relaxed if no force is over 0.15 eV/Å. A learned potential proposes how the ions follow a strain or a field, and directions in which it slides are pinned. That can leave one cell's modulus a fifth too high. The moduli are Voigt's averages, an upper bound. Neighbours are counted within 1.32 times the cation's usual distance to its three nearest anions, and their means are over the cations. The mean bond length averages each kind of bond's median. The formation energy is from the elements' crystals and molecules, whose runs had their own cutoff and k-meshes, with no correction. The electrons' responses are plain r²SCAN's. The spectrum is of independent electrons on a finer mesh, with the empty bands raised by HSE06's shift. Tauc's line is fitted where α is 30,000 to 200,000 per cm, and no gap is given where it ends well below the cells' lowest transitions. The index is at 633 nm, from ε∞ in a finite field, with that spectrum's dispersion.", "check_against_measurements": {"summary": "Against measurements on dense films and bulk glasses of oxides and oxynitrides, this method's mean error, and its root-mean-square error in a change, were: density 1% low and 5% (45 cases); Young's modulus 18% low and 21% (29 cases); index 1% high and 3% (34 cases); dielectric constant κ 3% low and 37% (76 cases); Tauc gap 13% low and 23% (31 cases, and 1 with no value). Over amorphous materials of all sorts, they were 1% high and 2% for 50 bond lengths, and 1% high and 13% for 53 coordination numbers. No formation energy or thermal conductivity was compared.", "properties": {"density": {"bar": "met", "least_change_taken_as_resolved": "12%"}, "Young's modulus": {"bar": "missed, with an error in a change of 21% (23% among films), against a bar of 11% and 64% for predicting no change", "least_change_taken_as_resolved": "26%"}, "refractive index": {"bar": "missed, with an error in a change of 4.1% among films, against a bar of 3.5% and 19% for predicting no change", "least_change_taken_as_resolved": "7%"}, "dielectric constant κ": {"bar": "missed, with an error in a change of 37% (45% among films), against a bar of 15% and 90% for predicting no change", "least_change_taken_as_resolved": "57%"}, "Tauc gap": {"bar": "missed, with an error in a change of 23%, against a bar of 9% and 39% for predicting no change", "least_change_taken_as_resolved": "26%"}, "mean bond length": {"bar": "missed, with an error in a change of 2.7% among films, against a bar of 2% and 22% for predicting no change", "least_change_taken_as_resolved": "4%"}, "mean coordination number": {"bar": "missed, with an error in a change of 13% (15% among films), against a bar of 10% and 69% for predicting no change", "least_change_taken_as_resolved": "17%"}}}, "atoms_in_the_cell": {"Al": 29, "O": 63, "Si": 6, "Y": 5}, "density_g_per_cm3": 3.394, "youngs_modulus_gpa": 128.937, "mean_coordination": 4.75, "mean_bond_length_angstrom": 1.877, "formation_energy_ev_per_atom": -3.271, "static_dielectric_constant": 8.824, "refractive_index": 1.699, "tauc_gap_ev": 5.849, "bulk_modulus_gpa": 106.138, "shear_modulus_gpa": 49.685, "electronic_dielectric_constant": 2.839, "hse06_gap_between_levels_at_gamma_ev": 5.464, "failures": [], "structure_from_the_learned_potential": {"cubic_cell_side_angstrom": 10.564, "positions_angstrom": {"Al": [[4.511, 1.402, 6.155], [10.503, 3.373, 4.652], [8.042, 4.824, 4.683], [7.231, 8.938, 1.135], [3.242, 0.004, 10.171], [3.135, 5.544, 1.707], [9.791, 2.453, 7.728], [5.157, 5.199, 3.96], [3.274, 7.605, 4.532], [1.571, 9.856, 3.421], [6.425, 8.929, 9.195], [8.011, 2.59, 2.357], [8.528, 0.919, 0.029], [5.266, 7.323, 6.457], [2.829, 9.367, 7.214], [0.481, 8.079, 8.901], [3.487, 7.909, 9.953], [7.139, 7.535, 3.58], [1.429, 1.109, 6.182], [3.764, 3.108, 9.844], [4.203, 8.653, 2.242], [6.847, 9.494, 5.847], [5.633, 1.016, 3.792], [8.395, 6.472, 10.107], [5.21, 5.869, 9.509], [9.188, 9.572, 2.834], [8.65, 0.915, 4.876], [5.723, 0.978, 0.641], [1.13, 5.926, 5.902]], "O": [[10.282, 6.53, 6.92], [5.164, 7.691, 9.527], [5.603, 0.032, 5.241], [1.476, 0.599, 2.197], [6.815, 3.835, 2.106], [7.937, 0.323, 6.49], [2.92, 3.673, 0.725], [9.618, 2.141, 1.479], [0.454, 1.035, 7.657], [7.576, 0.192, 9.092], [1.983, 7.295, 9.294], [3.034, 0.524, 6.688], [8.12, 5.626, 8.557], [10.335, 4.125, 8.132], [0.193, 8.724, 3.149], [0.403, 5.035, 4.623], [8.474, 9.572, 4.608], [3.377, 9.16, 0.752], [10.14, 6.737, 9.689], [4.924, 0.989, 2.192], [5.971, 8.72, 2.494], [7.226, 1.836, 0.754], [1.542, 7.322, 4.933], [1.347, 5.691, 1.499], [0.953, 2.707, 3.344], [5.449, 6.021, 7.646], [2.305, 5.248, 6.933], [1.767, 0.871, 10.018], [9.801, 1.613, 9.55], [6.461, 7.892, 5.17], [8.555, 10.205, 1.273], [1.09, 8.858, 7.335], [8.338, 8.062, 2.344], [5.111, 4.059, 9.287], [8.563, 4.582, 6.322], [5.765, 1.513, 7.454], [3.918, 4.49, 2.957], [10.476, 9.614, 9.536], [8.673, 5.653, 1.246], [3.407, 9.459, 8.85], [1.634, 2.869, 6.04], [6.325, 6.115, 2.802], [9.792, 0.66, 3.45], [8.02, 2.523, 7.886], [6.583, 5.771, 0.111], [9.788, 2.099, 5.745], [4.145, 3.197, 6.683], [3.682, 6.092, 0.053], [5.984, 9.881, 0.161], [2.446, 3.395, 8.667], [7.713, 8.108, 10.167], [1.061, 10.385, 5.047], [8.95, 3.642, 3.673], [4.319, 1.432, 10.217], [6.324, 8.833, 7.426], [8.542, 6.461, 4.247], [4.425, 6.336, 5.054], [6.357, 4.42, 4.983], [3.549, 7.052, 2.677], [3.207, 9.273, 3.617], [3.759, 8.312, 6.217], [4.304, 1.978, 4.456], [7.354, 1.496, 3.709]], "Si": [[9.325, 5.303, 7.548], [0.178, 1.571, 2.481], [2.666, 3.689, 7.064], [7.272, 1.089, 7.789], [7.078, 5.291, 1.56], [0.431, 0.531, 9.244]], "Y": [[10.262, 6.377, 2.734], [6.227, 4.022, 7.295], [3.188, 2.482, 2.624], [10.4, 8.569, 5.584], [1.412, 5.258, 9.882]]}}, "structure_relaxed_by_dft": {"cubic_cell_side_angstrom": 10.555, "positions_angstrom": {"Al": [[4.506, 1.399, 6.148], [10.512, 3.37, 4.657], [8.045, 4.814, 4.678], [7.228, 8.924, 1.131], [3.229, 0.006, 10.178], [3.137, 5.54, 1.707], [9.787, 2.455, 7.718], [5.154, 5.188, 3.966], [3.278, 7.599, 4.534], [1.572, 9.839, 3.417], [6.425, 8.923, 9.183], [8.007, 2.591, 2.353], [8.524, 0.923, 0.032], [5.264, 7.318, 6.453], [2.822, 9.364, 7.213], [0.486, 8.068, 8.899], [3.484, 7.902, 9.944], [7.135, 7.528, 3.576], [1.422, 1.107, 6.171], [3.759, 3.105, 9.839], [4.199, 8.648, 2.245], [6.839, 9.489, 5.833], [5.622, 1.015, 3.786], [8.39, 6.46, 10.102], [5.206, 5.871, 9.497], [9.183, 9.561, 2.827], [8.643, 0.92, 4.87], [5.716, 0.972, 0.637], [1.132, 5.935, 5.9]], "O": [[10.271, 6.532, 6.917], [5.159, 7.691, 9.507], [5.595, 0.042, 5.238], [1.471, 0.585, 2.186], [6.802, 3.826, 2.103], [7.932, 0.323, 6.478], [2.916, 3.68, 0.724], [9.614, 2.149, 1.466], [0.46, 1.042, 7.651], [7.578, 0.182, 9.085], [1.988, 7.279, 9.276], [3.027, 0.524, 6.679], [8.109, 5.616, 8.553], [10.335, 4.126, 8.129], [0.192, 8.714, 3.141], [0.402, 5.037, 4.626], [8.454, 9.569, 4.592], [3.372, 9.15, 0.758], [10.132, 6.729, 9.682], [4.915, 0.977, 2.187], [5.967, 8.701, 2.485], [7.216, 1.831, 0.752], [1.544, 7.333, 4.933], [1.348, 5.691, 1.499], [0.957, 2.698, 3.342], [5.45, 6.016, 7.639], [2.309, 5.253, 6.927], [1.76, 0.879, 10.019], [9.785, 1.61, 9.538], [6.451, 7.889, 5.16], [8.551, 10.196, 1.268], [1.084, 8.859, 7.33], [8.331, 8.054, 2.339], [5.104, 4.061, 9.286], [8.566, 4.575, 6.316], [5.756, 1.501, 7.45], [3.92, 4.487, 2.953], [10.466, 9.6, 9.537], [8.664, 5.644, 1.248], [3.394, 9.459, 8.85], [1.623, 2.871, 6.033], [6.317, 6.104, 2.81], [9.776, 0.661, 3.439], [8.017, 2.517, 7.879], [6.573, 5.772, 0.114], [9.78, 2.095, 5.738], [4.146, 3.198, 6.672], [3.69, 6.098, 0.06], [5.983, 9.87, 0.158], [2.448, 3.389, 8.658], [7.708, 8.097, 10.155], [1.057, 10.381, 5.036], [8.95, 3.634, 3.669], [4.314, 1.432, 10.208], [6.334, 8.823, 7.417], [8.531, 6.455, 4.245], [4.423, 6.326, 5.056], [6.359, 4.407, 4.981], [3.547, 7.048, 2.682], [3.211, 9.266, 3.623], [3.761, 8.313, 6.218], [4.292, 1.978, 4.449], [7.343, 1.499, 3.703]], "Si": [[9.322, 5.301, 7.545], [0.179, 1.566, 2.471], [2.665, 3.69, 7.055], [7.268, 1.082, 7.783], [7.065, 5.285, 1.561], [0.429, 0.53, 9.235]], "Y": [[10.258, 6.373, 2.734], [6.226, 4.018, 7.293], [3.182, 2.483, 2.62], [10.371, 8.561, 5.586], [1.405, 5.239, 9.877]]}}, "run_times": ["melt and quench on the learned potential PET-MAD-S 1.6 (with VASP's single points, to correct its pressure), 6 runs (100 to 103 atoms): 3,390 to 5,311 s each on 4 vCPUs (AMD EPYC, Intel Xeon).", "r²SCAN+rVV10 relaxation in VASP, 6 runs (100 to 103 atoms): 215 to 332 s each on 16 vCPUs (AMD EPYC, Intel Xeon).", "r²SCAN response to a field in VASP, 4 runs (100 to 103 atoms): 648 to 1,501 s each on 16 vCPUs (AMD EPYC, Intel Xeon).", "r²SCAN+rVV10 force constants in VASP, 4 runs (100 to 103 atoms): 502 to 657 s each on 16 vCPUs (AMD EPYC, Intel Xeon).", "r²SCAN+rVV10 elastic constants in VASP, 6 runs (100 to 103 atoms): 524 to 1,007 s each on 16 vCPUs (AMD EPYC, Intel Xeon).", "HSE06 levels in VASP, 4 runs (100 to 103 atoms): 89 to 166 s each on 16 vCPUs (AMD EPYC, Intel Xeon).", "r²SCAN optical spectrum in VASP, 4 runs (100 to 103 atoms): 446 to 707 s each on 16 vCPUs (AMD EPYC, Intel Xeon)."]}